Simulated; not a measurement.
{"formula": "MgSb2Te4", "space_group": "C2/m", "property": "effective masses", "method": {"name": "r²SCAN+rVV10 without spin–orbit coupling or phonons, as the bare bands' conductivity masses, averaged over each edge's carriers at 300 K", "program": "The DFT code and BoltzTraP2 26.3.1", "known_error": "In our tests against HSE06 with spin–orbit coupling, r²SCAN's mean masses were 8% off for the electrons of 12 semiconductors and 13% off for the holes of nine, which were mostly too light."}, "notes": ["A carrier's mass is the harmonic mean over directions.", "The distance to the next band is the least at one k-point, among the states within 0.1 eV of the edge.", "Spin–orbit coupling on its heavy atoms can change the masses markedly.", "Coordinates of k are in the reciprocal axes of the conventional cell.", "The remaining notes are on the crystal's structure and ground state.", "Without spin–orbit coupling, a narrow gap in r²SCAN+rVV10 of a compound of Sb, Te, Hg or Tl can be too wide as well as too narrow.", "With spin–orbit coupling a gap in r²SCAN+rVV10 is usually too narrow, so it needn't be nearer the real one than the gap without."], "caution": "The crystal's structure or ground state is in some doubt; see the notes after the results.", "values": {"electron_mass_mₑ": 0.17, "electron_masses_by_direction_mₑ": {"along c": 0.11, "along b": 0.14, "normal to the bc plane": 0.44}, "electron_density_of_states_mass_mₑ": 0.19, "effective_density_of_conduction_states_at_300_K_per_cm3": 2e+18, "conduction_bottom_at": "zone-boundary point k = (1, 0, 0)", "distance_to_the_next_conduction_band_eV": 0.36, "hole_mass_mₑ": 0.4, "hole_masses_by_direction_mₑ": {"at 4° from c": 0.33, "along b": 0.4, "at 4° from the normal to the bc plane": 0.54}, "hole_density_of_states_mass_mₑ": 1.3, "effective_density_of_valence_states_at_300_K_per_cm3": 3.8e+19, "valence_top_at": "near k = (0.01, 0, −0.37)", "distance_to_the_next_valence_band_eV": 0.49}, "structure": {"cell": {"a": 15.668, "b": 4.266, "c": 7.464, "beta": 116.71}, "sites": [["Mg", "2a", 0, 0, 0], ["Sb", "4i", 0.2587, 0, 0.2743], ["Te", "4i", 0.1182, 0, 0.4542], ["Te", "4i", 0.3806, 0, 0.0387]], "relaxed_in": "r²SCAN+rVV10", "starting_structure": "a calculated one from the Alexandria database"}, "ground_state": {"method": "r²SCAN+rVV10", "program": "dft", "energy_above_hull_meV_per_atom": 52, "magnetic_order": "none"}, "notes_on_the_results": {"notes": ["The remaining notes are on the crystal's structure and ground state.", "Another structure of this formula, one from Alexandria in space group R-3m, lies 38 meV per atom below the crystal."]}, "run_times": {"this_property": ["r²SCAN+rVV10 single point with band energies, 5 runs (7 atoms, 120 k-points): from 5 s (bands at 280 k-points) to 12 s (bands at 320 k-points) on 16 vCPUs (AMD EPYC), summing to 43 s.", "r²SCAN+rVV10 single point with band energies, 2 runs (7 atoms, 120 k-points): 10 s (bands at 1 k-point) and 12 s (bands at 9 k-points) on 4 vCPUs (AMD EPYC).", "BoltzTraP2, band interpolation and Boltzmann transport (7 atoms, 4 bands, 588 irreducible k-points): 27 s on 4 vCPUs (AMD EPYC).", "Together these used 15 vCPU-minutes."]}}